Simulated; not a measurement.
{"formula": "Na2Ag2NpS4", "space_group": "C2/m", "property": "Mössbauer parameters", "of": {"nucleus": "237Np"}, "method": {"name": "r²SCAN", "program": "dft", "known_error": "In our tests its isomer shifts missed 6 measured ones by 6 mm/s on average, of a range of 92."}, "notes": ["The parameters are for atoms at rest. They are calculated with harder PAW data than usual. Velocities are for the γ ray of 59.54 keV. The coupling is eQVzz, for the ground level's tabulated quadrupole moment Q of +3886 mb (Stone, IAEA, INDC(NDS)-0833, 2021).", "The isomer shift is against NpAl₂, from the density at the nucleus by a straight line that is fitted to the measured shifts of 6 sites. So few sites, of which only one is in a metal, make the known error itself unsure. The one of Np(VI) was missed by 16 mm/s when it was left out of the fit. We haven't compared this nucleus's calculated couplings with measured ones.", "Spin–orbit coupling is left out, which can move the gradients at and beside Np. In our tests it moved some heavy elements' by next to nothing, and Bi's in Bi₂Se₃ by over half.", "The gradients are those of the magnetic state, whose order, uneven filling of the orbitals or slight distortion can give a site a gradient or an asymmetry that the structure's symmetry forbids.", "The remaining notes are on the crystal's structure and ground state.", "A partly filled 5f shell has several states in r²SCAN, and a calculation can end in one that is up to 0.1 eV per atom above the lowest, with another gap and another ranking of the magnetic orders.", "The ground state's moments on neptunium are the spins alone, without the orbital moments that spin–orbit coupling brings. The real moments on neptunium, and their order, may be quite different, or they may vanish.", "r²SCAN puts the filled 5f levels of neptunium too high and the empty ones too low, so the real gap may be much wider than r²SCAN's.", "r²SCAN can choose the wrong magnetic order, or give one to a crystal that really has none."], "structure": {"cell": {"a": 14.999, "b": 4.021, "c": 7.585, "beta": 118.79}, "sites": [["Na", "4i", 0.1529, 0, 0.5466], ["Ag", "4i", 0.3257, 0, 0.0463], ["Np", "2a", 0, 0, 0], ["S", "4i", 0.2068, 0, 0.2083], ["S", "4i", 0.4863, 0, 0.7415]], "relaxed_in": "r²SCAN", "starting_structure": "a calculated one from the Alexandria database"}, "values": {"sites": {"Np": {"isomer_shift_mm_per_s": 0, "quadrupole_coupling_mm_per_s": null}}}, "ground_state": {"method": "r²SCAN", "program": "dft", "energy_above_hull_meV_per_atom": 41, "magnetic_order": "antiferromagnetic"}, "notes_on_the_results": {"notes": ["At Np the calculation gives a quadrupole coupling eQVzz of +29.89 mm/s, from Vzz = +15.3 at 58° to its shortest bond (to S) and η = 0.10, with Vzz in 10²¹ V/m².", "No quadrupole coupling is given as a value, since the f shell may be partly filled, and this calculation can't be relied on for which of its orbitals are filled.", "No hyperfine field is given, since at Np it usually comes mostly from the 5f electrons' orbital moment, which needs spin–orbit coupling."]}, "run_times": {"this_property": ["r²SCAN single point with electric field gradients (18 atoms, 5×5×5 k-mesh, spin-polarised, 800 eV cutoff): 8.8 min on 32 vCPUs (Intel Xeon)."]}}